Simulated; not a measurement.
{"formula": "TaGe", "space_group": "Immm", "property": "plasma frequency and Fermi velocity", "method": {"name": "r²SCAN", "program": "The DFT code and BoltzTraP2 26.3.1", "known_error": "In our tests on 28 metals, its plasma frequencies missed the measured ones by 13% in the median and were mostly too high, most of all in the magnets Fe and FeSn, at 1.7 and 2.6 times the measured."}, "notes": ["BoltzTraP2 interpolated the bands from 9566 irreducible k-points. The sums over the Fermi surface are at 300 K, without spin–orbit coupling. The plasma frequency is Drude's, unscreened. All electrons are taken to have one mean free path λ, which isn't calculated. Correlations that make electrons heavier are left out."], "caution": "The crystal's structure or ground state is in some doubt; see the notes after the results.", "values": {"plasma_frequency_eV": 2.63, "rms_fermi_velocity_1e5_m_per_s": 4.56, "resistivity_times_mean_free_path_1e-16_ohm_m2": 36.0, "lowest_plasma_frequency_eV": 2.41, "highest_plasma_frequency_eV": 2.9, "resistivity_times_mean_free_path_along_best_axis_1e-16_ohm_m2": 30.9, "resistivity_times_mean_free_path_along_worst_axis_1e-16_ohm_m2": 41.4}, "structure": {"cell": {"a": 3.421, "b": 5.156, "c": 7.874}, "sites": [["Ta", "4i", 0, 0, 0.3043], ["Ge", "4g", 0, 0.2377, 0]], "relaxed_in": "r²SCAN", "starting_structure": "a calculated one from the Alexandria database"}, "ground_state": {"method": "r²SCAN", "program": "dft", "energy_above_hull_meV_per_atom": 89, "magnetic_order": "none"}, "notes_on_the_results": {"notes": ["The plasma frequency is 2.90 eV along b, 2.56 along a and 2.41 along c, with a root mean square of 2.63. On their own k-mesh, these sums have 0.22 states per eV and atom at the Fermi level.", "The resistivity times λ is 30.9 × 10⁻¹⁶ Ω m² along b, 37.4 along a and 41.4 along c, with a harmonic mean of 36.0.", "The remaining notes are on the crystal's structure and ground state.", "Another structure of this formula, one from Alexandria in space group P2_13, lies 71 meV per atom below the crystal."]}, "run_times": {"this_property": ["r²SCAN single point with band energies, 6 runs (4 atoms, 648 k-points): from 10 s (bands at 188 k-points) to 14 s (bands at 320 k-points) on 4 vCPUs (AMD EPYC), summing to 78 s.", "r²SCAN single point with band energies, 5 runs (4 atoms, 648 k-points): from 7 s (bands at 1,178 k-points) to 16 s (bands at 3,189 k-points) on 16 vCPUs (AMD EPYC), summing to 65 s.", "BoltzTraP2, band interpolation and Boltzmann transport, 3 runs (4 atoms, 5 bands): from 4 s (188 irreducible k-points) to 9 s (1,178 irreducible k-points) on 4 vCPUs (AMD EPYC), summing to 18 s.", "BoltzTraP2, band interpolation and Boltzmann transport, 2 runs (4 atoms, 5 bands): 33 s (3,194 irreducible k-points) and 5.0 min (9,566 irreducible k-points) on 32 vCPUs (AMD EPYC).", "Together these used 3.3 vCPU-hours."]}}